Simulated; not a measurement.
{"formula": "Fe6Pd12Pt", "space_group": "R-3", "property": "relaxed structure and formation energy", "method": {"name": "r²SCAN", "program": "dft", "known_error": "On magnetic metals in our tests, it missed measured formation enthalpies by 0.08 eV per atom and volumes by 2% on average. Its competing phases and elements may have used any of our builds. Put on one zero, their energies agreed within 0.13 meV per atom in nine of ten, but about one magnetic run in fifty ended in another state."}, "notes": ["A learned potential took the relaxation's first steps, and DFT finished it. No distortion of lower symmetry was looked for, except any that an order of spins or orbitals brings, so the crystal may be unstable against one.", "The values with spin–orbit coupling rest on a further run, with no atom moved and the spins started along c. All the others leave it out.", "The hull is built from a list of measured and predicted phases of these elements, in the same method. Most of those were relaxed by a learned potential and then loosely by DFT, which in a few left the potential's cell as it was.", "In our tests the cohesive energies of 22 transition metals missed by 0.4 eV per atom on average, and a compound carries its elements' errors in proportion.", "The states at the Fermi level are averaged over about 0.1 eV.", "A label such as Pd1 counts that element's sites, in the structure's order.", "The formation energy is relative to ferromagnetic bcc Fe, fcc Pd (ferromagnetic in r²SCAN, unlike the real metal; the moments lower that metal by about 10 meV per Pd atom) and fcc Pt.", "Our list of phases has no other structure of this formula, so none was compared.", "r²SCAN puts the magnetic metals Cr, Fe and Co too low in energy beside many of their compounds, so one that has been made can seem unstable, most of all where that element is among its competing phases. In our tests, the formation energies of CoSb, Co₂P, Zr₂Co, HfCo₂, FeGe, FeSi and Cr₃Si lay about 0.1 to 0.2 eV per atom above measured ones, but those of Pt's alloys with Cr or Fe (CrPt₃, FePt, FePt₃ and Fe₃Pt) lay about as far below.", "r²SCAN can give a metal moments that are too large, or that the real one lacks, and can choose the wrong order."], "structure": {"cell": {"a": 11.889, "c": 6.647}, "sites": [["Fe", "18f", 0.0286, 0.2772, 0.3389], ["Pd", "18f", 0.0078, 0.1409, 0.662], ["Pd", "18f", 0.066, 0.5585, 0.672], ["Pt", "3a", 0, 0, 0]], "relaxed_in": "r²SCAN", "before_relaxation": {"source": "a calculated one from the Alexandria database", "space_group": "R-3", "cell": {"a": 11.949, "c": 6.709}, "sites": [["Fe", "18f", 0.0299, 0.2785, 0.3363], ["Pd", "18f", 0.0085, 0.141, 0.662], ["Pd", "18f", 0.0656, 0.5586, 0.6724], ["Pt", "3a", 0, 0, 0]]}}, "values": {"formation_energy_eV_per_atom": -0.125, "energy_above_hull_meV_per_atom": 54, "cohesive_energy_eV_per_atom": 4.49, "band_gap_eV": 0.0, "states_at_fermi_level_per_eV_per_atom": 0.67, "unenhanced_sommerfeld_coefficient_mJ_per_K2_per_mol_of_atoms": 1.59, "density_g_per_cm3": 11.06, "volume_Å3_per_atom": 14.27, "magnetic_order": "ferromagnetic", "kind_of_order_is_decided_in_this_method": true, "net_moment_μB_per_formula_unit": 23.71, "formation_energy_with_spin_orbit_eV_per_atom": -0.122, "band_gap_with_spin_orbit_eV": 0.0, "states_at_fermi_level_with_spin_orbit_per_eV_per_atom": 0.66, "dimensions_of_bonding": 3, "is_polar": false, "nearest_neighbours_Å": {"Fe–Pd": 2.63, "Pd–Pt": 2.77}, "neighbours": {"Fe": "9 Pd at 2.63 to 2.79 Å and 3 Fe (2 at 2.70 and 1 at 2.86 Å) [cuboctahedron]", "Pd1": "4 Fe at 2.63 to 2.79 Å, 7 Pd (1 at 2.67, 3 at 2.70 and 3 at 2.83 Å) and 1 Pt at 2.78 Å [cuboctahedron]", "Pd2": "5 Fe at 2.63 to 2.75 Å, 6 Pd at 2.67 to 2.83 Å and 1 Pt at 2.77 Å [cuboctahedron]", "Pt": "12 Pd (6 at 2.77 and 6 at 2.78 Å) [cuboctahedron]"}, "shortest_distances_of_other_pairs_Å": {"Fe–Pt": 3.86}, "lowest_mixture_of_other_formulas": [{"formula": "FePd2", "space_group": "I4/mmm", "share_of_atoms": 0.579, "formation_energy_eV_per_atom": -0.161, "structure_is_from": "Alexandria"}, {"formula": "Fe2Pd7", "space_group": "Fmmm", "share_of_atoms": 0.316, "formation_energy_eV_per_atom": -0.157, "structure_is_by_analogy": true}, {"formula": "FePt", "space_group": "P4/mmm", "share_of_atoms": 0.105, "formation_energy_eV_per_atom": -0.341, "structure_is_from": "the Materials Project"}], "energy_above_that_mixture_meV_per_atom": 54}, "run_times": {"relaxation_and_ground_state": ["The learned potential PET-OMat, first guess at the structure, which DFT may not use (19 atoms): 9 s on 4 vCPUs (AMD EPYC).", "r²SCAN single point (19 atoms, 32 k-points, spin-polarised): 40 s on 4 vCPUs (Intel Xeon).", "r²SCAN single point, 18 runs: from 9 s (19 atoms, 200 k-points, light settings) to 4.2 min (38 atoms, 100 k-points, spin-polarised, light settings) on 16 vCPUs, summing to 22 min.", "r²SCAN relaxation, 5 runs (spin-polarised): from 30 s (19 atoms, 175 k-points, 4 steps) to 5.2 min (38 atoms, 80 k-points, 6 steps) on 16 vCPUs (Intel Xeon), summing to 18 min.", "r²SCAN single point with band energies (19 atoms, 392 k-points, bands at 154 k-points, spin-polarised): 2.3 min on 16 vCPUs (Intel Xeon).", "r²SCAN single point with density of states (19 atoms, 80 k-points, 640-point k-mesh for the density of states, spin-polarised): 55 s on 16 vCPUs (Intel Xeon).", "r²SCAN+SOC single point with density of states (19 atoms, 80 k-points, 640-point k-mesh for the density of states): 68 s on 16 vCPUs (AMD EPYC).", "Together these used 12 vCPU-hours."]}}